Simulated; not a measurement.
{"formula": "TmCoO3", "space_group": "Pnma", "property": "lattice thermal conductivity", "of": {"temperature_K": 300}, "method": {"name": "the phonons' Boltzmann equation with three-phonon, four-phonon and isotope scattering, and wave-like tunnelling between branches, on forces from r²SCAN+U", "program": "Our DFT code, phono3py 4.13 and FourPhonon 1.3, with our own scripts for the force constants", "known_error": "In our test of r²SCAN near 300 K on 44 crystals that are bonded in three dimensions, it lay typically 13% above single crystals' measured values and 50% above polycrystals', and one in ten was off by a factor of 2."}, "notes": ["The conductivity is a mean over directions, for the perfect lattice as it is at 0 K, whether or not that survives to this temperature.", "The force constants were fitted to the forces in 70 randomly displaced supercells, with Born charges found by perturbation theory in our DFT code with r²SCAN+U.", "The strongest bonds set the cubic forces' share, which says little of a loosely held atom.", "The carriers' medians are weighted by the heat that each mode carries, and that of the free path needn't be the product of the other two. These medians follow whichever modes still carry the heat, so more scattering can raise them.", "Branches are counted from the lowest at each wavevector.", "The phonons' mesh has 315 wavevectors, and a listed mode's share of the heat is that of all its equivalent wavevectors together. The modes nearest Γ also stand for the longer waves that the mesh misses, so their shares, and those of the lowest frequencies, depend on the mesh.", "Tunnelling between branches is in the conductivity, and is left out of the shares of the heat and of the medians.", "The crystal is taken as perfectly ordered, and any mixing of its elements on one kind of site, as in a solid solution, would usually lower the conductivity, and greatly if their masses differ widely.", "The 4f levels of Tm, which scatter phonons and hold heat in a real crystal, are left out.", "Wavevectors q are in the reciprocal axes of the conventional cell.", "Our tests of these vibrations against measurement had no crystal with a partly filled 4f shell in the core.", "The remaining notes are on the crystal's structure and ground state.", "Tm is calculated as trivalent, with its 4f electrons held in the core, so their moment and levels are left out. Its PAW file is pslibrary's, regenerated with an added f projector that was set by agreement with VASP.", "Tm's empty 4f level may really lie below the conduction band, and narrow the gap.", "In a compound of low-spin Fe, Co or Ni without moments, the gap in r²SCAN+U can be too wide as well as too narrow."], "values": {"conductivity_W_per_m_K": 11, "conductivity_by_axis_W_per_m_K": {"a": 12, "b": 10, "c": 10}, "isotopically_pure_conductivity_W_per_m_K": 11, "conductivity_in_100_nm_grains_W_per_m_K": 6.2, "conductivity_by_axis_within_one_100_nm_grain_W_per_m_K": {"a": 6.7, "b": 6.3, "c": 5.7}, "frequency_below_which_heat_is_carried_in_100_nm_grains_cm-1": {"50%": 90, "90%": 316}, "percent_of_heat_by_the_lowest_three_branches_in_100_nm_grains": 57, "lattice_thermal_diffusivity_mm2_per_s": 3.5, "isochoric_heat_capacity_MJ_per_m3_K": 3.09, "heat_carriers": {"median_free_path_nm": 80, "median_speed_km_per_s": 3.1, "median_lifetime_ps": 21, "percent_of_heat_capacity_that_carries_half_the_heat": 0.57}, "frequency_below_which_heat_is_carried_cm-1": {"50%": 70, "90%": 259}, "percent_of_heat_by_frequency_cm-1": {"0 to 50": 28, "50 to 100": 48, "100 to 150": 7, "150 to 200": 2, "200 to 250": 5, "250 to 300": 4, "300 to 350": 3, "over 350": 4}, "percent_of_heat_by_branch": {"1": 25, "2": 20, "3": 29, "4": 2, "5": 2, "6": 1, "7 to 60": 21}, "modes_that_carry_the_most_heat": [{"branch": 3, "at": "q = (0, 0, 1/9)", "equivalent_wavevectors": 2, "frequency_cm-1": 44, "speed_km_per_s": 5.8, "lifetime_ps": 96, "percent_of_heat": 6.0}, {"branch": 3, "at": "q = (1/7, 0, 0)", "equivalent_wavevectors": 2, "frequency_cm-1": 55, "speed_km_per_s": 5.8, "lifetime_ps": 54, "percent_of_heat": 4.6}, {"branch": 3, "at": "q = (1/7, 0, 1/9)", "equivalent_wavevectors": 4, "frequency_cm-1": 75, "speed_km_per_s": 5.9, "lifetime_ps": 26, "percent_of_heat": 3.5}, {"branch": 3, "at": "q = (1/7, 1/5, 0)", "equivalent_wavevectors": 4, "frequency_cm-1": 81, "speed_km_per_s": 5.5, "lifetime_ps": 28, "percent_of_heat": 3.5}, {"branch": 3, "at": "q = (0, 1/5, 0)", "equivalent_wavevectors": 2, "frequency_cm-1": 59, "speed_km_per_s": 6.0, "lifetime_ps": 33, "percent_of_heat": 3.1}, {"branch": 3, "at": "q = (1/7, 1/5, 1/9)", "equivalent_wavevectors": 8, "frequency_cm-1": 91, "speed_km_per_s": 5.0, "lifetime_ps": 17, "percent_of_heat": 3.1}, {"branch": 1, "at": "q = (1/7, 0, 1/9)", "equivalent_wavevectors": 4, "frequency_cm-1": 34, "speed_km_per_s": 3.0, "lifetime_ps": 71, "percent_of_heat": 2.5}, {"branch": 3, "at": "q = (0, 1/5, 1/9)", "equivalent_wavevectors": 4, "frequency_cm-1": 70, "speed_km_per_s": 5.4, "lifetime_ps": 20, "percent_of_heat": 2.4}], "heat_capacity_weighted_anharmonic_linewidth_percent_of_frequency": 1.3, "cubic_forces_at_classical_thermal_displacements_percent_of_harmonic": 14, "four_phonon_percent_of_heat_carrying_phonons_scattering": 6, "tunnelling_percent_of_conductivity": 3}, "structure": {"cell": {"a": 5.397, "b": 7.281, "c": 5.057}, "sites": [["Tm", "4c", 0.0756, 0.25, 0.4783], ["Co", "4a", 0, 0, 0], ["O", "4c", 0.468, 0.25, 0.6068], ["O", "8d", 0.1968, 0.553, 0.6901]], "relaxed_in": "r²SCAN+U (U = 2.3 eV on Co)", "starting_structure": "a measured one from the Crystallography Open Database"}, "ground_state": {"method": "r²SCAN+U", "program": "our DFT code", "energy_above_hull_meV_per_atom": 1, "magnetic_order_without_4f_moments": "none"}, "notes_on_the_results": {"notes": ["The conductivity would be 7% higher without four-phonon scattering, and 1% lower in the relaxation-time approximation.", "Our own correction for the longest sound waves, which phono3py's mesh samples poorly, gives 17% of the conductivity.", "The grains' walls are taken to scatter every phonon. The conductivity in grains includes 0.35 W/(m K) of tunnelling, which was calculated again with the walls' scattering added to the modes' widths. The values by axis within one grain include tunnelling.", "Tunnelling isn't calculated again for the mean values without four-phonon scattering and with one isotope of each element, but is held at 0.35 W/(m K).", "By the fitted force constants, the lowest optical mode at Γ is 93 cm⁻¹, moving the atoms mostly along b, with 87% of its kinetic energy on Tm; and the lowest mode of the waves that double the cell, at q = (0, 1/2, 0), is 71 cm⁻¹, moving the atoms mostly along c, with 73% of its kinetic energy on Tm, 14% on Co and 13% on O. A mode can be low because its atoms are heavy, so these shares needn't show which atom is held most loosely.", "A separate calculation of its harmonic spectrum, by frozen waves, found no imaginary mode at its own wavevectors."]}, "run_times": {"this_property": ["Drawing of randomly displaced supercells: 3 s on 4 vCPUs (AMD EPYC).", "Our DFT code, r²SCAN+U single point, 74 runs: from 10 s (60 atoms, 12 k-points) to 90 s (100 atoms, 12 k-points) on 16 vCPUs, summing to 30 min.", "Our DFT code, r²SCAN+U DFPT permittivity and Born charges with their ground state (20 atoms, 72 k-points, 288-point k-mesh for the field's response in a reduced basis): 8.2 min on 16 vCPUs (Intel Xeon).", "phono3py and FourPhonon, phonon Boltzmann transport with three-phonon scattering and randomly sampled four-phonon processes, after a fit of force constants to given forces (20 atoms, 315 three-phonon q-points): 4.5 min on 16 vCPUs (AMD EPYC).", "Together these used 11 vCPU-hours."]}}